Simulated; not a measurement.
{"formula": "K3AlAs2", "space_group": "P-1", "property": "point defect", "of": {"defect": "interstitial K"}, "method": {"name": "r²SCAN+rVV10 supercell at one k-point, searched from several starting structures in PBEsol, corrected for its size, and set against HSE06's band edges", "program": "VASP 6.6.1, with our DFT code for the band edges and the permittivity, and pydefect 0.10.1 for the correction"}, "notes": ["Charges from +1 to −1 were calculated, in a supercell of 96 atoms whose images lie 12.6 Å apart. There, at one mean-value k-point, away from Γ, VASP relaxed seven defect structures with PBEsol, and then, with r²SCAN+rVV10, the best at each charge that the defect held. A relaxation stops, often at its first step in the second functional, once it is predicted to gain under 4 meV more in the first or 8 meV in the second, and that gain is counted. One that runs out of steps may have up to 50 meV left. The size correction (after Kumagai and Oba) uses a static permittivity of 9.0 to 13.5 by axis.", "Only its likeliest places were calculated, so a lower one may have been missed. Only the nearest neighbours are listed, so longer bonds may be left out."], "caution": "Some of these results are doubtful; see the notes after them.", "structure": {"cell": {"a": 8.983, "b": 12.05, "c": 15.443, "alpha": 96.96, "beta": 106.77, "gamma": 108}, "sites": [["K", "2i", 0.0122, 0.2611, 0.317], ["K", "2i", 0.0182, 0.101, 0.6941], ["K", "2i", 0.0698, 0.3923, 0.5897], ["K", "2i", 0.1531, 0.5812, 0.9757], ["K", "2i", 0.1701, 0.0747, 0.1562], ["K", "2i", 0.2157, 0.5809, 0.257], ["K", "2i", 0.3061, 0.8743, 0.9796], ["K", "2i", 0.3323, 0.7443, 0.6179], ["K", "2i", 0.3847, 0.3994, 0.8519], ["K", "2i", 0.3994, 0.8793, 0.4155], ["K", "2i", 0.4198, 0.0698, 0.7543], ["K", "2i", 0.4643, 0.4178, 0.3086], ["Al", "2i", 0.0867, 0.2318, 0.9468], ["Al", "2i", 0.1683, 0.1109, 0.5098], ["Al", "2i", 0.4173, 0.3559, 0.5088], ["Al", "2i", 0.4287, 0.2815, 0.0771], ["As", "2i", 0.1337, 0.9061, 0.54], ["As", "2i", 0.172, 0.7942, 0.1586], ["As", "2i", 0.2269, 0.373, 0.0948], ["As", "2i", 0.2775, 0.1284, 0.9315], ["As", "2i", 0.2852, 0.5112, 0.4614], ["As", "2i", 0.3023, 0.6635, 0.8147], ["As", "2i", 0.3071, 0.1582, 0.3916], ["As", "2i", 0.3661, 0.2797, 0.646]], "relaxed_in": "r²SCAN+rVV10", "starting_structure": "a measured one from the Crystallography Open Database"}, "values": {"host_band_gap_eV": 1.16, "stable_charges": [1, 0], "transition_levels": [{"charges": "+1/0", "above_valence_band_eV": 1.09, "below_conduction_band_eV": 0.07}], "formation_energy_with_fermi_level_at_valence_band_top_eV": {"+1": -0.22, "0": 0.86, "-1": 2.35}, "formation_energy_with_fermi_level_in_mid_gap_eV": 0.35, "growth_for_these_energies": {"favours_the_defect": "most", "chemical_potentials_from_elements_at_0_K_eV": {"K": -0.08}, "in_equilibrium_with": ["elemental Al", "solid K₆AlAs₃ (structure by analogy)"]}, "opposite_growth": {"chemical_potentials_from_elements_at_0_K_eV": {"K": -0.51}, "in_equilibrium_with": ["solid K₃Al₂As₃ from the Materials Project", "solid K₅As₄ from the Materials Project"], "adds_to_formation_energy_eV": 0.43}, "unpaired_electrons": {"+1": 0, "0": 1}}, "ground_state": {"method": "r²SCAN+rVV10", "program": "our DFT code", "energy_above_hull_meV_per_atom": 0, "magnetic_order": "none"}, "notes_on_the_results": {"notes": ["Aligned by the mean electrostatic potential, HSE06's valence-band top lies 0.24 eV below r²SCAN+rVV10's, and its conduction-band bottom 0.10 eV above r²SCAN+rVV10's, whose gap is 0.81 eV with the supercell's settings. Unless it is said below, a deep level stays put while those edges move, so its depth changes by that edge's shift.", "No negative state was found to be stable in the gap (though the crossing (0/−1) lies only 0.33 eV inside the conduction band).", "At a charge of +1, it has 3 K at 3.09 to 3.37 Å, 3 As at 3.19 to 3.40 Å and 1 Al at 3.73 Å, and 3 K atoms have moved 0.7 to 0.8 Å away from it. At a charge of 0, with one unpaired electron and 44% of the atoms' spin on one Al, one K and one As, it has 3 K at 3.14 to 3.44 Å, 3 As at 3.31 to 3.43 Å and 1 Al at 3.43 Å, and 2 K atoms have moved 1.1 to 1.2 Å off their sites.", "At a charge of −1 it or the atoms near it can rearrange, but the best such structure that was found misses being stable by 0.33 eV where it comes nearest: it has 4 K at 3.11 to 3.73 Å, 1 Al at 3.30 Å and 5 As at 3.30 to 3.71 Å, and 3 K atoms have moved 1.0 to 1.3 Å off their sites.", "From its element at 0 K, whatever else that would form, it costs 0.08 eV less.", "With the Fermi level less than 0.22 eV above the valence-band top its energy is below zero, so it would form until it had pushed the Fermi level back.", "Another form of this crystal is 3 meV per atom lower, so this one may be unstable to a distortion that this supercell can't hold.", "The remaining notes are on the crystal's structure and ground state.", "At its size, the gap in r²SCAN+rVV10 is typically 20 to 40% too narrow, by our tests, and can be under half the real one."], "on_the_method": {"known_error": "This sort of defect wasn't checked systematically, but donors' levels deeper than 0.1 eV were 0.4 eV from measured ones on average, and anion vacancies' 0.6 eV; formation energies were 0.5 eV off for Schottky and Frenkel pairs, nearly all in halides, and a like calculation of neutral oxygen vacancies was 0.8 eV off."}}, "run_times": {"this_property": ["Our DFT code, r²SCAN single point, 2 runs (48 atoms): 19 s (8 k-points) and 29 s (30 k-points) on 16 vCPUs.", "Our DFT code, r²SCAN single point with band energies, 3 runs (48 atoms, 18 k-points): from 20 s (bands at 7 k-points) to 2.4 min (bands at 94 k-points) on 16 vCPUs, summing to 3.6 min.", "Our DFT code, HSE06 single point (48 atoms, 4 k-points): 14 min on 32 vCPUs (Intel Xeon).", "Our DFT code, r²SCAN DFPT Γ-point phonons, permittivity and Born charges with their ground state (48 atoms, 18 k-points, further k-points of its own for the field's response): 93 min on 16 vCPUs (Intel Xeon).", "pydefect, finite-size charge corrections, 7 runs: 2 to 3 s each on 4 vCPUs (AMD EPYC), summing to 17 s.", "Its runs, timed or not, include those on the perfect crystal, and any on an element, but not those behind its hull of competing phases."]}}